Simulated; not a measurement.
{"formula": "As2Te3", "space_group": "C2/m", "property": "a dopant's or impurity's charge states, levels and formation energy", "of": {"defect": "Ga on As's site", "site": ["As", "4i", 0.2951, 0, 0.8586]}, "series": ["Guests on As's site in As2Te3 (C2/m)", "Ga on As's site in different crystals"], "results": {"r²SCAN+rVV10": {"method": {"name": "r²SCAN+rVV10 supercell at one k-point, searched from several starting structures in PBEsol, corrected for its size, and set against HSE06's band edges, with the energies of the states that are stable or nearly so from a larger supercell of 100 atoms at four k-points", "program": "VASP 6.6.1 for the supercells and the alignment of the band edges, and our DFT code for the host's permittivities, gap in HSE06 and competing phases, with our own scripts for the search, the relaxations and the size correction", "known_error": "As it's run here, against 16 measured levels of s and p elements on a site (12 in Si or Ge), this method was 0.09 eV off on average, or 7% of the gap (34% at worst), where guessing mid-gap is 31% off. That passed our mark. It gave no value for 2 more. For impurities of all sorts it missed our pass mark in Ge, since it lacked over a fifth of the levels and it often mistook the change from one guest to another: 29 levels were 24% of the gap off on average, and mostly too high. The tests of the method as it's run here weren't blind: the calculation, and our rules for which values count, were refined after results on those cases had been seen, though nothing was fitted to them. Formation energies were checked only for 8 interstitial 3d metals in Si, and were 0.43 eV (16%) from measured ones on average, and mostly too low.", "formation_energies": "They are VASP's, all shifted by under 0.01 eV, which is our DFT code's difference from it on single points at a charge of 0, each with its own elements. That is because VASP's PAW files here are lighter."}, "values": {"host_band_gap_in_HSE06_eV": 0.76, "stable_charges": [0], "further_charges_may_be_stable": true, "transition_levels": [], "formation_energy_with_fermi_level_at_valence_band_top_eV": {"0": 0.56, "-1": 1.32, "-2": 2.2}, "formation_energy_with_fermi_level_in_mid_gap_eV": 0.56, "growth_for_these_energies": {"favours_the_defect": "most", "chemical_potentials_from_elements_at_0_K_eV": {"Ga": -0.98, "As": 0.0}, "in_equilibrium_with": ["elemental As", "solid Ga₂Te₅ from the Materials Project"]}}, "bader_charges": {"method": "Bader's partition of r²SCAN+rVV10's density in our DFT code, on VASP's structures and spins, in units of e. They are usually much smaller than formal charges.", "by_the_cell's_charge": {"0": {"guest": 0.67, "atom_that_it_replaces": 0.23, "nearest_neighbours": [{"element": "Te", "count": 4, "mean_charge": -0.26, "in_the_perfect_crystal": -0.12}]}}}, "second_code": {"method": "Our DFT code repeated the stable states in r²SCAN+rVV10 as single points on VASP's structures and spins, with its own PAW files and its own energies of the elements. It then searched each for a lower electronic state, with the spin free and the atoms held. The structures, the band edges, any change in a larger supercell and any hydrogen-like estimate are taken from the first calculation, so those aren't checked.", "formation_energy_from_the_elements_in_mid_gap": {"VASP_eV": -0.42, "dft_eV": -0.42, "difference_as_percent": 0.0}, "search_by_charge": {"0": "It found no state more than 0.05 eV lower."}}}, "HSE06": {"method": {"name": "HSE06 supercell at one k-point, with the atoms relaxed from where r²SCAN+rVV10 left them after a search in PBEsol, and corrected for its size, with r²SCAN+rVV10's changes of energy in a larger supercell of 100 atoms at four k-points", "program": "Our DFT code, after the semilocal runs in VASP 6.6.1, with our own scripts for the search, the relaxations and the size correction", "known_error": "As it's run here, against 18 measured levels of s and p elements on a site (13 in Si or Ge), this method was 0.08 eV off on average, or 9% of the gap (36% at worst), and mostly too high, where guessing mid-gap is 32% off. That passed our mark. For impurities of all sorts it missed our pass mark in Ge, since it lacked over a fifth of the levels and it often mistook the change from one guest to another: 30 levels were 24% of the gap off on average, and mostly too high. The tests of the method as it's run here weren't blind: the calculation, and our rules for which values count, were refined after results on those cases had been seen, though nothing was fitted to them."}, "values": {"host_band_gap_eV": 0.73, "stable_charges": [0], "further_charges_may_be_stable": true, "transition_levels": []}}, "DD-RSH-CAM": {"method": {"name": "DD-RSH-CAM supercell at one k-point, with the atoms relaxed from where r²SCAN+rVV10 left them after a search in PBEsol, and also from where the other hybrid did, and corrected for its size, with r²SCAN+rVV10's changes of energy in a larger supercell of 100 atoms at four k-points", "program": "Our DFT code, after the semilocal runs in VASP 6.6.1, with our own scripts for the search, the relaxations and the size correction", "known_error": "As it's run here, against 16 measured levels of s and p elements on a site (13 in Si or Ge), this method was 0.10 eV off on average, or 10% of the gap (42% at worst), and mostly too high, where guessing mid-gap is 31% off. That passed our mark. It gave no value for 2 more. For impurities of all sorts it missed our pass mark in Ge, since it lacked over a fifth of the levels and it often mistook the change from one guest to another: 30 levels were 23% of the gap off on average, and mostly too high. The tests of the method as it's run here weren't blind: the calculation, and our rules for which values count, were refined after results on those cases had been seen, though nothing was fitted to them."}, "values": {"host_band_gap_eV": 0.6, "stable_charges": [0], "further_charges_may_be_stable": true, "transition_levels": []}}}, "formation_energy_from_the_elements_in_mid_gap": {"about": "The guest comes from its element at 0 K, and any atom that it replaces returns to its own, so no compound limits their chemical potentials. The Fermi level is in the middle of HSE06's gap, and each method has its own lowest charge there. The elements have r²SCAN's structures and magnetic orders in each method, but for weak moments and moves worth under 0.05 eV, and any change that r²SCAN found in a larger supercell is added in each. Unless it's noted otherwise, the r²SCAN and rev-vdW-DF2 values are VASP's, shifted by our DFT code's difference from it on single points in r²SCAN. The HSE06 value comes from the same code and supercells as its levels, with no dispersion forces. The rev-vdW-DF2 value comes from single points in VASP on r²SCAN's structures and spins, at each charge within 0.5 eV of the lowest in r²SCAN. HSE06's and rev-vdW-DF2's formation energies haven't been checked against measurements.", "r²SCAN+rVV10": {"program": "VASP, shifted towards our DFT code", "charge": 0, "energy_eV": -0.42}, "HSE06": {"program": "our DFT code", "charge": 0, "energy_eV": -0.6, "by_charge_with_fermi_level_at_valence_band_top_eV": {"0": -0.6}}, "rev-vdW-DF2": {"program": "VASP, shifted towards our DFT code", "charge": 0, "energy_eV": -0.29}, "agreement": {"on_the_sign": "they agree", "spread_eV": 0.31, "spread_as_percent_of_the_mean_size": 71}}, "explaining_quantities": {"about": "These are for the first supercell, and the charges that came out stable, except those whose energy is only an estimate. Each functional relaxes from the last one's structure, and stops once it's predicted to gain under 8 meV more (16 in r²SCAN, after its first step), so distances may be a few hundredths of an Å off its own minimum, or still the last one's. One k-point can split bonds that should be equal, by as much as 6% for a soft centre in a narrow gap, and so a splitting of that size doesn't show a real distortion. A guest's move off its site may be false too. Orbitals are Kohn–Sham ones at the supercell's one k-point, which misses the band edges, and count from that functional's own valence-band top with no correction for the cell's charge, so they aren't transition levels. The nearest atoms needn't all be bonded.", "host_band_edges_on_r²SCAN+rVV10's_structure_with_the_mean_potentials_aligned": {"r²SCAN+rVV10": {"valence_band_top_eV": 0.0, "conduction_band_bottom_eV": 0.52}, "HSE06": {"valence_band_top_eV": -0.15, "conduction_band_bottom_eV": 0.61}}, "host_static_permittivity_in_r²SCAN_principal_values": [21.2, 119.8, 139.8], "r²SCAN+rVV10": {"moments_and_shares": "within VASP's atomic spheres", "nearest_atoms_of_the_replaced_atom_Å": {"Te": [2.73, 2.83, 2.83, 2.93, 2.93, 3.0]}, "by_charge": {"0": {"nearest_atoms_Å": {"Te": [2.62, 2.62, 2.62], "As": [3.62, 3.62]}, "guest_off_its_site_Å": 0.81, "largest_move_of_a_host_atom_Å": 0.56, "the_cell's_moment_μB": 0, "highest_filled_orbital": {"eV": -0.18, "percent_on_the_guest": 1}, "lowest_empty_orbital": {"eV": 0.83, "percent_on_the_guest": 0}}}}, "HSE06": {"moments_and_shares": "Hirshfeld's and Voronoi's, in our DFT code", "nearest_atoms_of_the_replaced_atom_Å": {"Te": [2.7, 2.82, 2.82, 2.91, 2.92, 2.99]}, "by_charge": {"0": {"nearest_atoms_Å": {"Te": [2.62, 2.62, 2.62], "As": [3.59, 3.59]}, "guest_off_its_site_Å": 0.83, "largest_move_of_a_host_atom_Å": 0.59, "the_cell's_moment_μB": 0, "highest_filled_orbital": {"eV": -0.21, "percent_on_the_guest": 1}, "lowest_empty_orbital": {"eV": 1.12, "percent_on_the_guest": 0}}}}, "DD-RSH-CAM": {"moments_and_shares": "Hirshfeld's and Voronoi's, in our DFT code", "nearest_atoms_of_the_replaced_atom_Å": {"Te": [2.72, 2.82, 2.82, 2.93, 2.93, 2.99]}, "by_charge": {"0": {"nearest_atoms_Å": {"Te": [2.64, 2.64, 2.64], "As": [3.61, 3.61]}, "guest_off_its_site_Å": 0.82, "largest_move_of_a_host_atom_Å": 0.56, "the_cell's_moment_μB": 0, "highest_filled_orbital": {"eV": -0.21, "percent_on_the_guest": 1}, "lowest_empty_orbital": {"eV": 0.96, "percent_on_the_guest": 0}}}}}, "structure": {"host": {"relaxed_in": "r²SCAN+rVV10", "relaxed_by": "our DFT code", "cell": {"a": 14.613, "b": 4.022, "c": 9.989, "beta": 94.73}, "sites": [["As", "4i", 0.1175, 0, 0.4386], ["As", "4i", 0.2951, 0, 0.8586], ["Te", "4i", 0.1283, 0, 0.9679], ["Te", "4i", 0.2785, 0, 0.3361], ["Te", "4i", 0.4653, 0, 0.7121]], "starting_structure": "a measured one from the Crystallography Open Database"}, "defect_in_r²SCAN+rVV10": {"supercell_vectors_Å": [[-0.856, 0.0, 9.952], [7.307, -10.054, 0.024], [7.307, 10.054, 0.024]], "the_16_nearest_atoms_from_the_guest_by_charge_Å": {"0": [["Te", 1.59, 0.0, -2.06], ["Te", 0.59, -2.21, 1.27], ["Te", 0.59, 2.21, 1.27], ["Te", -2.6, 0.0, 0.31], ["As", -2.01, 2.05, 2.2], ["As", -2.0, -2.06, 2.21], ["Te", -1.67, 2.09, -2.65], ["Te", -1.67, -2.09, -2.65], ["Te", 2.34, 0.0, 3.41], ["As", 0.75, -2.15, -3.66], ["As", 0.75, 2.15, -3.66], ["As", -0.62, 4.23, -0.61], ["As", -0.62, -4.23, -0.61], ["Te", -1.18, 0.0, 4.17], ["Te", 4.19, 1.98, 0.45], ["Te", 4.19, -1.98, 0.45]]}}}, "notes": {"on all the methods": ["Charges from 0 to −2 were calculated, in a supercell of 50 atoms whose images lie 10.0 Å apart. There, at one mean-value k-point, away from Γ, VASP relaxed 61 defect structures with PBEsol, and then, with r²SCAN+rVV10, the best at each charge that the defect held. A relaxation stops, often at its first step in the second functional, once it is predicted to gain under 4 meV more in the first or 8 meV in the second (16 after its first step), and that gain is counted. One that runs out of steps may have up to 50 meV left. The size correction (after Kumagai and Oba) uses a static permittivity of 21 to 140 by axis. Of the structures in PBEsol, 20 began from random distortions on the reported site, at charges of 0, −1 and −2. Where PBEsol left other forms near the best there, the lowest few were relaxed in r²SCAN+rVV10 too. Last, three in PBEsol began from the best structure of a nearby charge. That stage found no clearly lower state that is counted. Since the first supercell's size can decide between close structures, three more of them, at a charge of 0, were relaxed in r²SCAN+rVV10 in a larger one too. No clearly lower state came of that. Each of two sites of As had its own search through the charges. The numbers here are for the site As2, on which the defect costs least in r²SCAN+rVV10, to within 0.05 eV, at a charge of 0.", "At a charge of −2 at least one starting structure didn't settle, or moved atoms too far out for this cell, and is left out. No run was made at a positive charge, since the search stops where PBEsol shows no level of the defect's own for more holes, so such a state isn't ruled out.", "The levels on the other site are only for information, and are from r²SCAN+rVV10's energies in the first supercell, counted from HSE06's valence-band top. On As1 it costs 0.41 eV more in mid-gap, and has (0/−2) at 0.40 eV.", "Only the nearest neighbours are listed, so longer bonds may be left out.", "An element's sites are numbered in the order in which the structure lists them.", "Every value leaves out spin–orbit coupling, which in r²SCAN+rVV10 narrows the host's gap by 0.14 eV (26%).", "The host was relaxed with its symmetry kept. On a coarser k-mesh that both codes took, VASP's gap with the supercell's PAW files differs from our DFT code's in HSE06 by −0.042 eV (−5.5%), and in DD-RSH-CAM by −0.019 eV (−3.1%). The conduction-band bottom is set by our DFT code's gap, so depths below it from VASP's cells would change by as much against VASP's own.", "DD-RSH-CAM's share of exact exchange comes from the electronic permittivity in r²SCAN, and wasn't made self-consistent. Fitted to the screening in the random-phase approximation on r²SCAN's bands, its inverse range is 1.20 Å⁻¹.", "The search can still miss a lower structure. In 91 settled defects of a random sample, twelve further random starting structures at each charge that they held lowered the least energy at some Fermi level by over 0.1 eV in 11, in r²SCAN's first supercell. The median of those falls was 0.4 eV (17% of the gap), and the largest 1.9 eV. Counting unstable charges too, 27 of 424 states fell by over 0.1 eV. This record's values include no such further random structures.", "To scale any error here, 0.1 eV is 13% of this crystal's gap in HSE06. The tests and other runs of ours that the methods' notes cite mostly used earlier builds of the programs."], "on r²SCAN+rVV10": ["Aligned by the mean electrostatic potential, HSE06's valence-band top lies 0.15 eV below r²SCAN+rVV10's, and its conduction-band bottom 0.09 eV above r²SCAN+rVV10's, whose gap is 0.52 eV with the supercell's settings. Unless it is said below, a deep level stays put while those edges move, so its depth changes by that edge's shift.", "With r²SCAN+rVV10, VASP also relaxed the states that are stable or nearly so in a larger supercell, of 100 atoms whose images lie 14.6 Å apart, and corrected them likewise. That changed their energies by +0.34 eV at 0, +0.18 eV at −1 and +0.33 eV at −2. In that cell they and the perfect crystal were last relaxed with four k-points in place of one, which by itself changed their energies by up to 0.01 eV, except that a state with a trapped or a widely spread carrier kept one, and takes that change from a state without it. The results include those changes, while the structures are the first cell's. Any other charge takes the change of the nearest one that was repeated. Counting from the valence-band top, the first cell alone gave no level in the gap. A still larger cell might move the formation energy by up to as much again, either way.", "The defect is neutral at every Fermi level, with no level in the gap. No negative state was found to be stable in the gap (though the crossing (0/−1) lies only 0.01 eV inside the conduction band).", "At a charge of 0, it has 4 Te at 2.62 Å, where As had 6 Te at 2.75 to 2.99 Å (of which 2 Te are now 3.77 Å away), and lies 0.8 Å off the site.", "At a charge of −2 it or the atoms near it can rearrange, but the best such structure that was found misses being stable by 0.12 eV where it comes nearest: it has 6 Te at 2.81 to 2.95 Å, where As had 6 Te at 2.75 to 2.99 Å.", "At a charge of −1, where it isn't stable, the last carriers may be the band's own, which only so small a cell holds near the defect.", "The chemical potentials rest on energies at 0 K in r²SCAN+rVV10, by our DFT code, of the elements, the host and any competing phases, each relaxed within its symmetry and searched for lower magnetic states in small cells. Those phases were picked from lists of known and predicted crystals by earlier calculations and learned potentials' estimates, so one may have been missed. Unmeasured cells that seem to be only the host with a little of the guest weren't counted."], "on HSE06": ["Our DFT code then relaxed the perfect cell and three of the defect's structures in HSE06, on the same lattice but without dispersion forces. The perfect cell's atoms moved by up to 0.03 Å, which gained 0.08 eV, and the defect's structures were given the same moves beforehand. The valence-band top and the gap of 0.73 eV are HSE06's by our DFT code for the crystal's own cell, whose atoms were relaxed likewise, but on a k-mesh and with its symmetry kept. That narrowed the gap by 0.03 eV.", "At each structure's end our DFT code searched for a lower electronic state, with the net spin free. The atoms were held in that search, so it can miss a state that is lower only once they have moved. For the states that count it found none more than 0.03 eV lower.", "With r²SCAN+rVV10, VASP also relaxed the states that are stable or nearly so in a larger supercell, of 100 atoms whose images lie 14.6 Å apart, and corrected them likewise. That changed their energies by +0.34 eV at 0, +0.18 eV at −1 and +0.33 eV at −2. In that cell they and the perfect crystal were last relaxed with four k-points in place of one, which by itself changed their energies by up to 0.01 eV, except that a state with a trapped or a widely spread carrier kept one, and takes that change from a state without it. HSE06 wasn't run in that cell, and its energies at those charges are given the same changes. Any other charge takes the change of the nearest one that was repeated.", "The defect is neutral at every Fermi level, with no level found in the gap. No positive state was found to be stable in the gap. No negative state was found to be stable in the gap (though the crossing (0/−1) lies only 0.04 eV inside the conduction band).", "Counting from the valence-band top, the study from r²SCAN+rVV10's energies, in HSE06's gap of 0.76 eV on r²SCAN's structure, has no level in the gap.", "At a charge of 0, it has 4 Te at 2.62 Å, where As had 6 Te at 2.72 to 2.98 Å (of which 2 Te are now 3.81 Å away), and lies 0.8 Å off the site.", "At a charge of −2 it can rearrange, but the best such structure that was found misses being stable by 0.09 eV where it comes nearest: it has 6 Te at 2.81 to 2.93 Å, where As had 6 Te at 2.72 to 2.98 Å, and lies 0.3 Å off the site.", "The defect's own relaxation in HSE06 gained 0.05 eV at 0, 0.02 eV at −1 and 0.09 eV at −2."], "on DD-RSH-CAM": ["Our DFT code then relaxed the perfect cell and four of the defect's structures in DD-RSH-CAM, on the same lattice but without dispersion forces. The perfect cell's atoms moved by up to 0.02 Å, which gained 0.01 eV, and the defect's structures were given the same moves beforehand. The valence-band top and the gap of 0.60 eV are DD-RSH-CAM's by our DFT code for the crystal's own cell, whose atoms were relaxed likewise, but on a k-mesh and with its symmetry kept. That hardly changed the gap. DD-RSH-CAM's share of exact exchange falls from 100% at short range to 3% at long range, which is the inverse of the crystal's electronic permittivity, and is half way between at 0.4 Å.", "At each structure's end our DFT code searched for a lower electronic state, with the net spin free. The atoms were held in that search, so it can miss a state that is lower only once they have moved. For the states that count it found none more than 0.03 eV lower.", "At a charge of −2 the defect was also relaxed from the structure and spin that it has in HSE06, which gave no clearly lower state that it holds tightly.", "With r²SCAN+rVV10, VASP also relaxed the states that are stable or nearly so in a larger supercell, of 100 atoms whose images lie 14.6 Å apart, and corrected them likewise. That changed their energies by +0.34 eV at 0, +0.18 eV at −1 and +0.33 eV at −2. In that cell they and the perfect crystal were last relaxed with four k-points in place of one, which by itself changed their energies by up to 0.01 eV, except that a state with a trapped or a widely spread carrier kept one, and takes that change from a state without it. DD-RSH-CAM wasn't run in that cell, and its energies at those charges are given the same changes. Any other charge takes the change of the nearest one that was repeated.", "The defect is neutral at every Fermi level, with no level found in the gap. No positive state was found to be stable in the gap. No negative state was found to be stable in the gap (though the crossing (0/−1) lies only 0.03 eV inside the conduction band).", "Counting from the valence-band top, the study from r²SCAN+rVV10's energies, in HSE06's gap of 0.8 eV, has no level in the gap.", "At a charge of 0, it has 4 Te at 2.64 Å, where As had 6 Te at 2.75 to 2.98 Å (of which 2 Te are now 3.78 Å away), and lies 0.8 Å off the site.", "At a charge of −2 it can rearrange, but the best such structure that was found misses being stable by 0.14 eV where it comes nearest: it has 6 Te at 2.84 to 2.95 Å, where As had 6 Te at 2.75 to 2.98 Å.", "The defect's own relaxation in DD-RSH-CAM gained 0.03 eV at 0, 0.02 eV at −1 and 0.03 eV at −2."]}, "run_times": ["HSE06 single point, with a search for lower states, in our DFT code (50 atoms): 266 s on 8 vCPUs (AMD EPYC).", "HSE06 relaxation, with a search for lower states, in our DFT code, 5 runs (50 atoms): 194 to 1,208 s each on 8 vCPUs (AMD EPYC, Intel Xeon).", "HSE06 band edges of the host in our DFT code (10 atoms): 23 s on 16 vCPUs (AMD EPYC).", "HSE06 relaxation of the host's own cell in our DFT code (10 atoms): 131 s on 8 vCPUs (Intel Xeon).", "HSE06 band edges of the host in our DFT code (10 atoms): 117 s on 8 vCPUs (Intel Xeon).", "DD-RSH-CAM single point, with a search for lower states, in our DFT code (50 atoms): 468 s on 8 vCPUs (Intel Xeon).", "DD-RSH-CAM relaxation, with a search for lower states, in our DFT code, 5 runs (50 atoms): 305 to 1,033 s each on 8 vCPUs (AMD EPYC, Intel Xeon).", "DD-RSH-CAM band edges of the host in our DFT code (10 atoms): 25 s on 16 vCPUs (AMD EPYC).", "DD-RSH-CAM relaxation of the host's own cell in our DFT code (10 atoms): 118 s on 8 vCPUs (Intel Xeon).", "DD-RSH-CAM band edges of the host in our DFT code (10 atoms): 53 s on 8 vCPUs (AMD EPYC).", "HSE06 single point of a reference in our DFT code, 2 runs (2 to 4 atoms): 23 to 28 s each on 8 vCPUs (AMD EPYC).", "r²SCAN+rVV10 single point, with a search for lower states, in our DFT code, 2 runs (50 atoms): 42 to 90 s each on 8 vCPUs (AMD EPYC, Intel Xeon).", "r²SCAN+rVV10 single point of a reference in our DFT code, 2 runs (2 to 4 atoms): 3 to 8 s each on 8 vCPUs (AMD EPYC, Intel Xeon)."]}